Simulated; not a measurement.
{"formula": "KAl3(SO4)2(OH)6", "space_group": "R-3m", "property": "the thermal expansion, the Grüneisen parameter, and the volume and bulk modulus when warm", "method": {"name": "quasi-harmonic phonons, starting from the crystal as relaxed in r²SCAN", "program": "The DFT code; the learned potential PET-OMAD; the learned potential PET-MAD; the learned potential PET-OMat", "settings": {"functional": "PBEsol", "axes": false}, "run_in": "PBEsol", "by_quantity": ["bulk modulus: PBEsol, Reuss's bound at 300 K, on the crystal relaxed again in that", "Grüneisen parameter: PBEsol, quasi-harmonic to first order, at 300 K, on the crystal relaxed again in that", "heat capacity: PBEsol, quasi-harmonic to first order, at constant pressure, with the electrons' part, if any, at 300 K, on the crystal relaxed again in that", "linear thermal expansion: PBEsol, quasi-harmonic to first order, at 300 K, on the crystal relaxed again in that; a mean over directions", "mean linear thermal expansion: PBEsol, quasi-harmonic to first order, on the crystal relaxed again in that; a mean over directions"], "in_general": "Phonons at a few wavevectors are calculated with the crystal pulled and pushed, after relaxing it in the chosen functional. Grüneisen's relation gives the expansion, at the volume of 0 K. Further anharmonicity and magnetic disorder are left out. For 50 simple crystals at 300 K, PBEsol and r²SCAN were typically 5–10% off measurement, and one time in ten a quarter off (Adachi, 2009; Corruccini and Gniewek, 1961; others). The DFT code gives the forces and stresses. Our own scripts take the compliance and the phonons by finite differences, and sum over the modes. Learned potentials, on structures that they relaxed, usually guide the choice of wavevectors and swelling.", "caveats": ["Learned potentials only chose its wavevectors and screened its stability.", "Here the full approximation takes each frequency as a straight line in the strain. In our test on seven cubic crystals, a fifth to a third of its rise over the first-order value came from that simplification.", "This first-order formula was chosen here over the full quasi-harmonic one because it matched measured expansions better, and this crystal may have been among those compared."]}, "caution": "Some of these results are doubtful; see the notes after them.", "structure": {"cell": {"a": 6.993, "c": 17.244}, "sites": [["K", "3a", 0, 0, 0], ["Al", "9d", 0.5, 0, 0.5], ["H", "18h", 0.1372, 0.8628, 0.5537], ["S", "6c", 0, 0, 0.3035], ["O", "6c", 0, 0, 0.388], ["O", "18h", 0.1153, 0.8847, 0.726], ["O", "18h", 0.1261, 0.8739, 0.1403]], "relaxed_in": "r²SCAN", "starting_structure": "a measured one from the Crystallography Open Database"}, "values": {"mean_linear_thermal_expansion_at_300_K_by_PBEsol_in_10⁻⁶/K": 16.1, "mean_linear_thermal_expansion_from_300_to_1000_K_by_PBEsol_in_10⁻⁶/K": 19.4, "mean_Grüneisen_parameter_at_300_K_by_PBEsol": 0.97, "thermal_pressure_coefficient_at_300_K_by_PBEsol_in_MPa/K": 2.42, "Reuss_bulk_modulus_at_300_K_by_PBEsol_in_GPa": "46.7 (and 54.9 at 0 K without vibrations)", "heat_capacity_at_constant_pressure_at_300_K_by_PBEsol_in_J/(K·mol_of_atoms)": 14.4, "volume_at_300_K_with_vibrations_by_PBEsol_in_Å³_per_atom": "9.5 (and 9.31 without them)", "mean_linear_thermal_expansion_at_300_K_in_the_full_quasi-harmonic_approximation_by_PBEsol_in_10⁻⁶/K": 18.1, "share_of_the_positive_part_of_the_expansion_at_300_K_that_modes_with_a_negative_Grüneisen_parameter_cancel_by_PBEsol_in_%": 0}, "notes_on_the_results": {"notes": ["Thermal expansion, quasi-harmonic to first order, in the DFT code with PBEsol, after relaxing the crystal again in that method, to 9.31 Å³ per atom. The phonons are frozen waves at one special wavevector, in a supercell of 52 atoms, with the crystal pulled and pushed by up to 0.8%. The wavevectors were chosen by the learned potentials PET-OMAD and PET-MAD, which give 18.4 and 14.2 × 10⁻⁶/K for the mean coefficient, on structures that the potentials relaxed and DFT didn't. In our tests on smaller cells such a set typically missed a denser one's mean coefficient by 1%, and one time in ten by 4%.", "At 300 K the mean linear coefficient is 16.1 × 10⁻⁶/K. The mean coefficient is 8.1 at 100 K, 13.2 at 200 K, 17.8 at 400 K, 18.9 at 500 K, 20.0 at 700 K and 20.7 at 1000 K, and averages 19.4 from 300 to 1000 K. By 1300 K its mean length has changed by over 1.7%, beyond which this first-order theory isn't trusted. At face value, and if the crystal stays solid, it gives 20.9 at 1300 K. The modes and the stiffness are kept as at 0 K, so a real crystal's coefficient usually rises further when hot.", "At 300 K the coefficient is the mean Grüneisen parameter, 0.97, times the heat capacity, 2.50 J/(K cm³), over three times the bulk modulus, 50.2 GPa by Reuss's bound, all at the volume that zero-point motion gives at 0 K. The first two multiply to the thermal pressure coefficient, by which the pressure rises at fixed volume: 2.42 MPa/K. The full quasi-harmonic approximation, which lets the crystal soften as it swells, gives 18.1 × 10⁻⁶/K, and in insulators tends to overshoot. Here the full approximation takes each frequency as a straight line in the strain. In our test on seven cubic crystals, a fifth to a third of its rise over the first-order value came from that simplification.", "The lowest third of the modes, at 207 cm⁻¹ on average and with 66% of their kinetic energy on O, have a Grüneisen parameter of 1.31, and add 11.7 × 10⁻⁶/K to the mean coefficient. For the middle third (518 cm⁻¹, 64% on O) those are 0.55 and 3.3, and for the highest (1546 cm⁻¹, 56% on H) 0.65 and 1.1. In our test, a finer set of wavevectors typically moved such a parameter by under 0.1, but by up to 0.4, and a frequency by up to 6%. Modes with a negative Grüneisen parameter cancel under 1% of what the rest adds.", "Zero-point motion changes the static crystal's volume by +1.21%, and warming to 300 K by a further +0.88%, which makes 9.50 Å³ per atom. That takes the bulk modulus from the static crystal's 54.9 GPa to 46.7. The heat capacity at 300 K is 14.2 J/(K·mol of atoms) at constant volume, and 14.4 at constant pressure.", "The calculated modes' frequencies follow, in cm⁻¹ at the volume of 0 K, with each one's Grüneisen parameter under an even pressure in brackets. At q = (0, 1/2, 1): 93 (1.73), 94 (3.15), 96 (3.02), 119 (2.92), 125 (3.18), 135 (1.44), 159 (2.81), 160 (1.19), 171 (0.51), 181 (1.31), 198 (0.36), 198 (1.17), 209 (1.08), 213 (0.29), 219 (0.89), 224 (1.45), 231 (0.64), 240 (0.92), 246 (1.19), 267 (0.45), 277 (0.79), 282 (0.90), 293 (0.55), 308 (0.78), 311 (0.12), 320 (0.29), 340 (0.66), 363 (0.18), 391 (0.36), 417 (0.55), 436 (0.65), 437 (0.19), 460 (0.21), 466 (0.64), 466 (0.20), 470 (0.17), 470 (0.24), 488 (0.69), 489 (0.83), 526 (0.93), 559 (1.15), 576 (0.72), 589 (0.59), 590 (0.75), 597 (0.43), 602 (0.21), 602 (0.46), 618 (0.32), 620 (1.14), 623 (0.61), 637 (1.01), 640 (0.90), 649 (0.80), 651 (0.70), 674 (0.87), 706 (1.21), 720 (1.23), 817 (0.94), 983 (0.19), 984 (0.18), 1013 (0.41), 1058 (0.47), 1074 (0.30), 1080 (0.45), 1082 (0.43), 1104 (0.24), 1107 (0.36), 1114 (0.34), 1125 (0.37), 1126 (0.38), 1164 (−0.14), 1180 (−0.13), 3446 (−0.34), 2 × 3450 (−0.33), 3458 (−0.31), 2 × 3493 (−0.24). Here q is in the reciprocal axes of the conventional cell.", "In DFT the crystal is stable at the wavevectors that were calculated, near the volume that zero-point motion gives it, and hasn't been tested elsewhere. It is stable throughout the zone in the learned potentials PET-OMAD, PET-MAD and PET-OMat, on structures that the potentials relaxed and DFT didn't. Left out are defects, melting and other changes of phase, and any anharmonicity beyond the modes' shift with strain."], "on_the_method": {"caveats": ["The wavevectors were chosen by the learned potentials PET-OMAD and PET-MAD, which give 18.4 and 14.2 × 10⁻⁶/K for the mean coefficient, on structures that the potentials relaxed and DFT didn't. In our tests on smaller cells such a set typically missed a denser one's mean coefficient by 1%, and one time in ten by 4%.", "For the middle third (518 cm⁻¹, 64% on O) those are 0.55 and 3.3, and for the highest (1546 cm⁻¹, 56% on H) 0.65 and 1.1. In our test, a finer set of wavevectors typically moved such a parameter by under 0.1, but by up to 0.4, and a frequency by up to 6%."]}}, "run_times": {"this_calculation": ["PBEsol single point, 23 runs (26 atoms): from 6 s (50 k-points) to 13 s (98 k-points) on 4 vCPUs (AMD EPYC), summing to 3.6 min.", "PBEsol single point, 49 runs: from 6 s (26 atoms, 98 k-points) to 19 s (52 atoms, 24 k-points) on 16 vCPUs, summing to 7.1 min.", "PBEsol relaxation (26 atoms, 50 k-points, 7 steps): 9 s on 4 vCPUs (AMD EPYC).", "The learned potential PET-OMAD, relaxation, and quasi-harmonic phonons in supercells (26-atom unit cell): 2.5 min on 4 vCPUs (Intel Xeon).", "The learned potential PET-MAD, relaxation, and quasi-harmonic phonons in supercells (26-atom unit cell): 4.6 min on 4 vCPUs (Intel Xeon).", "The learned potential PET-OMat, relaxation, and quasi-harmonic phonons in supercells (26-atom unit cell): 2.1 min on 4 vCPUs (Intel Xeon).", "Together these used 2.8 vCPU-hours."]}}